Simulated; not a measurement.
{"formula": "Cu2NiPSe4", "space_group": "P1", "property": "orbital make-up of the electronic states", "method": {"name": "r²SCAN, with Löwdin's projections of the states", "program": "our DFT code", "known_error": "In our tests on 61 crystals, our DFT code and VASP agreed within 0.05 eV on a centre and 1 point on a share nine times in ten, but another choice of orbitals often changes a share by 10 to 60% of itself, and typically moves a centre by 0.1 eV, or by 0.3 for an early metal's d and 0.7 for a metal's p."}, "notes": ["Our DFT code projects the states on free atoms' orbitals, made orthogonal by Löwdin's method, and our own script averages over energy, so counts and shares are approximate.", "A shell's centre is the mean energy of the middle 80% of its filled states, over all its element's atoms, and its marks are the means around their 10% and 90% points. Its count includes its share of the bonds, so a formally empty shell has one too.", "Energies are from the Fermi level, and states are counted down to −12 eV, or −17 for P 3p and Se 4p. A shell may have gaps between its marks, so its centre is a mean and needn't be a level. Weight in a distant band can pull a mark far out, and the centre too.", "Densities of states are of both spins, and are converged to about 5%, except beside narrow peaks and in dips. Those at the Fermi level are averaged over about 0.1 eV, so beside a steep edge they take in its tail.", "The rest of the states lies in shells that aren't named, such as most elements' outer s, or in no orbital, as between the atoms. Most metals' empty p shells aren't projected on, so their neighbours' counts and shares take in part of that weight.", "These states are calculated without spin–orbit coupling, which would split Se 4p.", "The remaining notes are on the crystal's structure and ground state.", "r²SCAN can give a metal moments that are too large, or that the real one lacks, and can choose the wrong order."], "caution": "The crystal's structure or ground state is in some doubt; see the notes after the results.", "structure": {"cell": {"a": 5.399, "b": 5.515, "c": 6.553, "alpha": 113.6, "beta": 112.3, "gamma": 91.37}, "sites": [["Cu", "1a", 0, 0, 0], ["Cu", "1a", 0.2673, 0.7382, 0.4962], ["Ni", "1a", 0.7788, 0.2518, 0.4902], ["P", "1a", 0.5119, 0.4909, 0.9921], ["Se", "1a", 0.1384, 0.6132, 0.7545], ["Se", "1a", 0.397, 0.366, 0.2422], ["Se", "1a", 0.6342, 0.1256, 0.7359], ["Se", "1a", 0.8777, 0.8563, 0.255]], "relaxed_in": "r²SCAN", "starting_structure": "a calculated one from the Alexandria database"}, "values": {"filled_shells": {"Cu 3d": {"electrons_per_atom": 9.7, "centre_eV": -2.67, "lower_mark_eV": -4.3, "upper_mark_eV": -1.6}, "Ni 3d": {"electrons_per_atom": 8.8, "centre_eV": -2.13, "lower_mark_eV": -4.3, "upper_mark_eV": -0.7}, "P 3p": {"electrons_per_atom": 3.0, "centre_eV": null, "lower_mark_eV": null, "upper_mark_eV": -2.2}, "Se 4p": {"electrons_per_atom": 4.6, "centre_eV": -4.49, "lower_mark_eV": -7.0, "upper_mark_eV": -1.2}}, "states_at_the_fermi_level_per_eV_per_atom": 0.12, "mean_states_per_eV_per_atom_in_ranges_from_the_fermi_level": {"−1.5 to 0 eV": 0.57, "−0.3 to 0 eV": 0.13, "0 to 0.3 eV": 0.4, "0 to 1.5 eV": 0.27}, "shares_at_the_fermi_level_percent": {"Ni 3d": 41, "Se 4p": 35, "Cu 3d": 8, "P 3p": 3, "the rest": 13}, "states_at_the_fermi_level_per_eV_per_atom_of_its_element": {"Cu 3d": 0.04, "Ni 3d": 0.4, "P 3p": 0.028, "Se 4p": 0.085}}, "ground_state": {"method": "r²SCAN", "program": "our DFT code", "energy_above_hull_meV_per_atom": 107, "magnetic_order": "antiferromagnetic"}, "notes_on_the_results": {"notes": ["Part of P 3p lies far down, among the s bands, which pull its lower mark down to −14.5 eV, and can pull its centre too, which comes out at −6.75 eV, so neither is given as a value.", "Within 1.5 eV of the Fermi level the density of states, per eV and atom and averaged over about 0.1 eV, is highest (1.02) at the lower end of that range. Within 1.5 eV of the Fermi level it is lowest (0.027) at +1.15 eV.", "The remaining notes are on the crystal's structure and ground state.", "The crystal's relaxation began in space group I-4 with 8 atoms in the primitive cell, and didn't keep that symmetry.", "Against the structure on which the magnetic orders were first compared, the lowest one's relaxation strains the crystal by up to 2.4% and shifts atoms by up to 0.12 Å.", "The ground state's bands, in r²SCAN, touch or overlap only slightly, and that functional can close a real gap."]}, "run_times": {"this_property": ["Our DFT code, r²SCAN single point with density of states (16 atoms, 168 k-points, 1,078-point k-mesh for the density of states, spin-polarised): 10 min on 16 vCPUs (AMD EPYC)."]}}